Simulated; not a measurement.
{"material": "amorphous Zr₂₁Si₁₀Te₆₉ oxide", "nominal_atomic_percent": {"O": 66.67, "Si": 3.33, "Te": 23.0, "Zr": 7.0}, "how_its_cells_were_made": "The learned potential PET-MAD-S 1.6 cooled 6 melts of about 100 atoms (starting temperature 2800 to 3200 K) at 61 to 70 K/ps, with its pressure corrected to DFT's, to 45% of their starting temperature, and then to 300 K in a few ps. VASP, in r²SCAN+rVV10 without spin, then relaxed each glass's atoms and volume at 0 K. Springs kept the hot anions from pairing. So fast a quench leaves more disorder than a real glass has, and the composition may really crystallise or unmix.", "cell": "Number 6 of 6. One cell's values scatter about the glass's.", "atoms_in_the_cell": {"O": 66, "Si": 3, "Te": 23, "Zr": 7}, "structure": {"method": "A learned potential's quench, last relaxed in r²SCAN+rVV10 by our DFT code.", "cubic_cell_side_angstrom": 11.608, "positions_angstrom": {"O": [[1.87, 2.29, 2.64], [6.7, 4.39, 6.67], [0.32, 4.62, 7.61], [6.86, 11.12, 7.99], [4.31, 3.15, 9.97], [6.65, 9.65, 10.17], [2.05, 0.34, 4.83], [2.75, 5.17, 6.35], [9.22, 8.83, 4.32], [0.37, 0.1, 2.68], [4.09, 10.1, 9.43], [3.39, 6.85, 4.17], [4.88, 8.96, 5.08], [9.93, 3.56, 2.69], [2.49, 3.64, 0.45], [5.85, 6.41, 4.75], [6.67, 3.0, 3.3], [0.47, 9.96, 7.58], [1.85, 2.9, 5.23], [4.31, 11.27, 3.16], [5.65, 1.2, 1.3], [7.51, 6.22, 8.54], [7.29, 5.33, 2.15], [5.12, 0.22, 5.86], [1.11, 7.26, 5.78], [4.52, 6.0, 1.21], [8.05, 5.7, 11.01], [5.16, 8.02, 2.67], [9.23, 7.58, 1.75], [9.51, 6.1, 4.11], [1.38, 5.33, 3.79], [7.02, 3.72, 9.51], [9.24, 0.92, 7.25], [0.38, 1.8, 0.17], [3.22, 1.41, 8.11], [3.28, 10.5, 7.14], [2.16, 9.24, 4.37], [5.64, 2.1, 7.74], [9.49, 3.59, 7.81], [1.73, 9.04, 10.62], [9.48, 10.56, 2.13], [10.53, 7.75, 10.85], [11.45, 9.09, 1.42], [2.61, 7.95, 8.16], [10.59, 4.81, 11.11], [5.11, 6.77, 7.26], [3.29, 5.53, 8.86], [2.99, 6.68, 10.98], [7.5, 0.11, 11.43], [0.74, 6.3, 9.67], [10.7, 3.84, 5.32], [10.26, 11.37, 4.9], [5.52, 3.72, 0.61], [7.9, 1.46, 9.46], [1.32, 0.05, 9.76], [8.29, 3.04, 0.34], [7.47, 1.94, 5.76], [5.51, 5.76, 10.16], [11.08, 7.43, 7.71], [0.2, 2.44, 9.05], [6.84, 0.47, 3.79], [5.35, 0.57, 10.04], [4.93, 8.46, 0.07], [9.4, 9.74, 7.15], [2.73, 8.04, 1.55], [10.69, 10.71, 11.04]], "Si": [[4.32, 7.63, 1.31], [7.04, 5.32, 9.81], [4.87, 7.6, 4.24]], "Te": [[5.12, 10.38, 11.01], [11.03, 8.84, 6.49], [5.7, 4.42, 2.42], [6.85, 6.25, 6.65], [10.96, 10.16, 3.23], [1.43, 7.55, 0.06], [9.06, 4.69, 0.81], [9.8, 9.35, 0.45], [7.96, 11.09, 9.61], [5.88, 1.82, 4.81], [5.96, 11.26, 2.3], [8.34, 7.49, 3.37], [4.25, 7.18, 8.99], [4.03, 3.08, 8.11], [2.78, 4.43, 4.65], [1.56, 7.45, 3.95], [11.19, 2.96, 7.24], [9.2, 4.14, 4.27], [10.46, 6.2, 9.76], [2.17, 1.85, 0.81], [11.3, 0.88, 10.16], [0.8, 1.49, 4.11], [8.71, 11.2, 6.03]], "Zr": [[6.66, 2.04, 11.14], [4.84, 0.05, 7.95], [2.04, 9.97, 8.79], [3.92, 4.83, 11.14], [7.75, 2.61, 7.76], [3.54, 10.52, 5.07], [1.48, 6.23, 7.58]]}}, "density": {"method": "The volume that VASP's r²SCAN+rVV10 gave after the learned potential's quench.", "known_error": "It was 4% from the measured density (root mean square) in 45 oxide glasses and dense films.", "g_per_cm3": 5.0}, "thermal_conductivity": {"method": "Calculated by the harmonic theory of Allen and Feldman, in r²SCAN+rVV10 without spin, by our plane-wave PAW DFT code. That relaxed the cell's atoms again at its volume, to 0.003 eV/Å, and found its force constants by perturbation theory, at 500 eV and Γ. They were interpolated to 4×4×4 wavevectors, with the long-ranged forces of the Born charges. A mode's diffusivity sums its couplings to the others by the heat flux, and we gave that sum's delta function a Gaussian's standard deviation of 0.99 meV, which is four spacings of the lower half of the modes. The modes have Bose–Einstein statistics, and the structure is frozen at every temperature. Anharmonicity, the long free paths of sound waves, any electrons' heat and a film's interfaces are left out.", "known_error": "It usually reads low, and it failed its check on films. For about 55 bulk oxide glasses at room temperature, it gave a median 0.8 of the measured value, and 0.65 to 1.1 for eight in ten. About a quarter of those were measured as diffusivities, which we multiplied by our own heat capacities. For 19 oxide and nitride films the median was 0.8 too, but that range was 0.5 to 1.6, and it predicted the changes between one laboratory's films no better than assuming none. In–Zn and In–Ga–Zn oxides read 0.45 to 0.75, and no oxide of Hf or Zr could be checked. Other temperatures are nearly unchecked, and the cold values can be much lower still, as Si₃N₄'s was at 100 K.", "at_300_k_w_per_m_k": 0.525, "along_x_y_and_z_at_300_k_w_per_m_k": [0.401, 0.559, 0.614], "by_temperature_w_per_m_k": {"100 K": 0.293, "150 K": 0.383, "200 K": 0.446, "250 K": 0.491, "300 K": 0.525, "400 K": 0.567, "500 K": 0.592, "600 K": 0.606}}, "dielectric_response": {"method": "Perturbation theory in r²SCAN+rVV10 by our DFT code, on a shifted 2×2×2 mesh, with the ions' part from the harmonic modes at Γ. One soft mode can dominate that part in a cell.", "known_error": "These weren't themselves checked against measurements. In 356 oxide cells both constants were a median 2% above those of a method in VASP, whose static constant erred by about 25% against measured oxides. That one was 1.6 to 1.8 times too high for five of nine films with much La or Zr, and only 0.4 to 0.6 of the four highest measured constants, those of Nb₂O₅, SrTa₂O₆, LaLuO₃ and a bismuth borate.", "electronic_dielectric_constant": 4.17, "static_dielectric_constant": 20.1, "mean_born_charges_e": {"O": -2.22, "Si": 3.7, "Te": 4.23, "Zr": 5.45}}, "run_times": ["r²SCAN+rVV10 relaxation, perturbation theory with a field and Allen–Feldman sums in our DFT code (99 atoms): 739 s on 16 vCPUs (AMD EPYC)."]}